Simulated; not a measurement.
{"formula": "CoAl", "space_group": "Pm-3m", "property": "relaxed structure and ground state", "method": {"name": "r²SCAN+rVV10", "program": "dft", "in_general": "The crystal is relaxed with density functional theory in a plane-wave PAW code, using r²SCAN+rVV10, with spin. That is r²SCAN, a meta-GGA functional, with the nonlocal rVV10 term for dispersion forces. DFT starts from a learned potential's guess (PET-MAD or PET-OMat) where that lies near the starting structure, and from the starting structure too where the guess goes far. A few collinear magnetic orders are tried wherever a moment survives, and the relaxation keeps the starting symmetry unless such an order lowers it. All this is at 0 K, for perfectly ordered crystals, without zero-point energy, spin–orbit coupling or a Hubbard U.", "caveats": ["In our tests, without rVV10, r²SCAN made most magnetic metals' net moments too large, a few by over half. A weak moment can be several times too large, and even a large one may not be real.", "r²SCAN puts the magnetic metals Cr, Fe and Co too low in energy beside many of their compounds, so one that has been made can seem unstable, most of all where that element is among its competing phases. In our tests, the formation energies of CoSb, Co₂P, Zr₂Co, HfCo₂, FeGe, FeSi and Cr₃Si lay about 0.1 to 0.2 eV per atom above measured ones, but those of Pt's alloys with Cr or Fe (CrPt₃, FePt, FePt₃ and Fe₃Pt) lay about as far below."]}, "notes": ["r²SCAN puts the magnetic metals Cr, Fe and Co too low in energy beside many of their compounds, so one that has been made can seem unstable, most of all where that element is among its competing phases. In our tests, the formation energies of CoSb, Co₂P, Zr₂Co, HfCo₂, FeGe, FeSi and Cr₃Si lay about 0.1 to 0.2 eV per atom above measured ones, but those of Pt's alloys with Cr or Fe (CrPt₃, FePt, FePt₃ and Fe₃Pt) lay about as far below.", "In our tests, without rVV10, r²SCAN made most magnetic metals' net moments too large, a few by over half. A weak moment can be several times too large, and even a large one may not be real."], "caution": "Some of these results are doubtful; see the notes after them.", "values": {"volume_Å3_per_atom": 11.3, "density_g_per_cm3": 6.31, "formation_energy_eV_per_atom": -0.534, "cohesive_energy_eV_per_atom": 4.9, "band_gap_eV": 0.0, "magnetic_order": "antiferromagnetic", "net_spin_moment_μB_per_formula_unit": 0.0, "largest_atomic_spin_moment_μB": 0.58}, "structure": {"cell": {"a": 2.828}, "sites": [["Co", "1a", 0, 0, 0], ["Al", "1b", 0.5, 0.5, 0.5]], "relaxed_in": "r²SCAN+rVV10", "starting_structure": "a calculated one from the Open Quantum Materials Database", "before_relaxation": {"space_group": "Pm-3m", "cell": {"a": 2.82}, "sites": [["Co", "1a", 0, 0, 0], ["Al", "1b", 0.5, 0.5, 0.5]]}}, "notes_on_the_results": {"notes": ["Relaxed CoAl: space group Pm-3m, 2 atoms in the primitive cell, 11.30 Å³ per atom, 6.31 g/cm³", "Neighbours: Co has 8 Al at 2.45 Å and 6 Co at 2.83 Å. Al has 8 Co at 2.45 Å and 6 Al at 2.83 Å.", "Formation energy: −0.534 eV per atom, from ferromagnetic fcc Co (space group Fm-3m, lower in r²SCAN+rVV10 than its usual form) and fcc Al (space group Fm-3m).", "Cohesive energy: 4.90 eV per atom, from free atoms. The elements' own are Co 4.99, Al 3.74. The calculated values leave out spin–orbit coupling.", "Magnetism: antiferromagnetic, with no net moment. Spins are opposed in 2/3 of the Co–Co pairs at 2.83 Å and in 2/3 at 4.00 Å. The spins form alternating (110) layers, 2.0 Å apart. The moments within atomic spheres, whose radii are about 0.4 of each atom's shortest bond and so grow with it, are Co ±0.58 μB.", "This is the lowest state found from six collinear starts. On the structure relaxed from parallel spins, rougher runs with fewer k-points give the states these energies in meV per Co, by the share of Co–Co pairs that are opposed: 1/3 at 2.82 Å (0.4 μB on Co), −13.2; this order (2/3 at 2.82 Å), −12.9; half at 2.82 Å (0.4 μB on Co), −9.4; parallel (0.1 μB on Co), 0. With each relaxed and with the full k-points, this state lies 19.5 meV per Co below parallel spins. The order that is lowest in the list has no final run to set against this one, so the pattern of the opposed spins is in doubt. The list leaves out the state without moments, which lies at +1.0.", "This order strains the crystal by up to 1.6%, which is averaged out in the structure above.", "Band gap (r²SCAN+rVV10): none, so it is a metal. Its electrons could fill whole bands, but these overlap the next by at least 1.54 eV. The density of states at the Fermi level, averaged over about 0.1 eV, is 0.18 per eV per atom."], "on_the_method": {"caveats": ["The order that is lowest in the list has no final run to set against this one, so the pattern of the opposed spins is in doubt."]}}, "run_times": {"this_calculation": ["r²SCAN+rVV10 single point, 9 runs: from 4 s (2 atoms, 500 k-points, spin-polarised) to 8 s (4 atoms, 1,728 k-points, spin-polarised, light settings) on 4 vCPUs (AMD EPYC), summing to 48 s.", "r²SCAN+rVV10 single point (8 atoms, 864 k-points, spin-polarised, light settings): 5 s on 16 vCPUs (Intel Xeon).", "r²SCAN+rVV10 relaxation, 2 runs (spin-polarised, 5 steps): 8 s (2 atoms, 4,000 k-points) and 9 s (4 atoms, 800 k-points) on 4 vCPUs (AMD EPYC).", "r²SCAN+rVV10 relaxation, 3 runs (spin-polarised): from 8 s (2 atoms, 9,826 k-points, 4 steps) to 12 s (2 atoms, 10,976 k-points, 4 steps) on 16 vCPUs (Intel Xeon), summing to 30 s.", "r²SCAN+rVV10 single point with band energies (4 atoms, 5,488 k-points, bands at 405 k-points, spin-polarised): 21 s on 16 vCPUs (Intel Xeon).", "Together these used 19 vCPU-minutes."]}}